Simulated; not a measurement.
{"formula": "Zr6MoSb2", "space_group": "P-62m", "property": "electric field gradients and quadrupole couplings", "method": {"name": "r²SCAN", "program": "dft", "known_error": "In our tests on 74 crystals, 83 quadrupole couplings of various elements lay typically 10% from the measured ones, and within 25% four times in five, though small ones can be far off."}, "notes": ["The gradients are for atoms at rest. Vzz is the tensor's principal value of largest size. A coupling is the size of eQVzz/h, for the isotope's tabulated quadrupole moment Q (Stone, IAEA, INDC(NDS)-0833, 2021). A site's number counts its element's sites in the structure's order.", "Spin–orbit coupling is left out, which can move the gradients at and beside Sb. In our tests it moved some heavy elements' by next to nothing, and Bi's in Bi₂Se₃ by over half."], "caution": "Some of these results are doubtful; see the notes after them.", "structure": {"cell": {"a": 7.855, "c": 3.71}, "sites": [["Zr", "3f", 0.4054, 0, 0], ["Zr", "3g", 0.7527, 0, 0.5], ["Mo", "1a", 0, 0, 0], ["Sb", "2d", "1/3", "2/3", 0.5]], "relaxed_in": "r²SCAN", "starting_structure": "a calculated one from the Open Quantum Materials Database"}, "values": {"sites": {"Zr1": {"Vzz_1e21_V_per_m2": 4.77, "asymmetry": 0.67, "isotope": "91Zr", "quadrupole_coupling_size_MHz": 20.3, "highest_NQR_line_MHz": 5.67}, "Zr2": {"Vzz_1e21_V_per_m2": -0.72, "asymmetry": 0.34, "isotope": "91Zr", "quadrupole_coupling_size_MHz": 3.07, "highest_NQR_line_MHz": 0.901}, "Mo": {"Vzz_1e21_V_per_m2": 3.33, "asymmetry": 0.0, "isotope": "95Mo", "quadrupole_coupling_size_MHz": 1.77, "highest_NQR_line_MHz": 0.532}, "Sb": {"Vzz_1e21_V_per_m2": 0.9, "asymmetry": 0.0, "Vzz_axis": "along c", "isotope": "121Sb", "quadrupole_coupling_size_MHz": 11.8, "highest_NQR_line_MHz": 3.53}}}, "ground_state": {"method": "r²SCAN", "program": "dft", "energy_above_hull_meV_per_atom": 34, "magnetic_order": "none"}, "notes_on_the_results": {"notes": ["By Löwdin's projections, Sb's p orbital along the axis of Vzz holds 1.24 electrons, and the two across it 1.27 each on average. These counts move charge from anions to cations, so they compare only between sites with like neighbours, and to about 0.03 electron. In our tests an imbalance of under 0.2 electron followed the gradient poorly.", "At Zr1, Zr2 and Mo, a coarser mesh of k-points may change the gradient by up to a quarter, or by 0.04 × 10²¹ V/m² where it is small."]}, "run_times": {"this_property": ["r²SCAN single point with electric field gradients (9 atoms, 2,662 k-points): 25 s on 16 vCPUs (AMD EPYC).", "r²SCAN single point with electric field gradients (9 atoms, 1,088 k-points): 34 s on 4 vCPUs (AMD EPYC).", "r²SCAN single point (9 atoms, 637 k-points): 52 s on 4 vCPUs (Intel Xeon).", "Together these used 12 vCPU-minutes."]}}